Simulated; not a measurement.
{"formula": "Sc2Te3", "space_group": "Fddd", "property": "refractive index and optical absorption", "method": {"name": "r²SCAN+rVV10 by independent particles, moved to HSE06's gap, without excitons, local fields, phonons or spin–orbit coupling", "program": "dft", "known_error": "In our test on PbTe, whose gap spin–orbit coupling nearly closes, this method falsely made it a solar cell of 28% efficiency."}, "notes": ["The remaining notes are on the crystal's structure and ground state.", "With spin–orbit coupling a gap in r²SCAN+rVV10 is usually too narrow, so it needn't be nearer the real one than the gap without."], "caution": "Some of these results are doubtful; see the notes after them.", "values": {"refractive_index_at_long_wavelengths": 3.31, "electronic_permittivity": 11.0, "refractive_index_at_589_nm": 4.63, "refractive_index_at_589_nm_by_polarisation": {"along a": 4.67, "along b": 4.57, "along c": 4.65}, "birefringence_at_long_wavelengths": 0.019, "birefringence_at_589_nm": 0.094, "abbe_number": null, "onset_of_direct_absorption_at_1_per_μm_eV": 1.49, "onset_above_band_gap_eV": 0.9, "onset_of_direct_absorption_at_10_per_μm_eV": 1.86, "direct_absorption_at_589_nm_per_μm": 24, "efficiency_of_an_ideal_solar_cell_0.5_μm_thick_by_direct_absorption_percent": 8.5}, "structure": {"origin_choice": 2, "cell": {"a": 8.255, "b": 11.661, "c": 24.681}, "sites": [["Sc", "16g", 0.125, 0.125, 0.0428], ["Sc", "16g", 0.125, 0.125, 0.3746], ["Te", "16e", 0.378, 0.125, 0.125], ["Te", "32h", 0.1247, 0.3749, 0.5419]], "relaxed_in": "r²SCAN+rVV10", "starting_structure": "a measured one from the Crystallography Open Database"}, "ground_state": {"method": "r²SCAN+rVV10", "program": "dft", "energy_above_hull_meV_per_atom": 0, "magnetic_order": "none"}, "notes_on_the_results": {"notes": ["Spin–orbit coupling takes much of HSE06's gap, so this spectrum, which lacks it, may be far from the real one.", "Every transition is moved up by 0.36 eV, which makes the least direct gap 0.60 eV, as in HSE06. That is also its band gap.", "The transition across r²SCAN+rVV10's least direct gap, at Γ, is forbidden or nearly so: its Kane energy 2|p|²/m is under 0.01 eV. The first transition at that point whose mean Kane energy is 1 eV or more lies 0.87 eV higher.", "Direct absorption that is under 1 per μm, but can still matter in a thick piece, begins at the least direct gap of 0.60 eV.", "The polarisations' onsets lie close together: their spread, from where one reaches 1 per μm to where all do, is 0.07 eV.", "Up to 8 eV, the mean ε₂, smoothed, has a peak of 16 at 2.3 eV.", "Light of 589 nm lies above the direct gap, so the index there is the real part of a complex one, which we haven't tested and which can change fast with the wavelength. The mean index doesn't rise from 656 nm to 486, where it is 4.30 and 3.31, so it has no Abbe number.", "Sunlight (AM1.5G) offers 62.4 mA/cm² above the band gap of 0.60 eV, of which a film 500 nm thick on a mirror, with no reflection at its front, absorbs 29.9. With only the radiative loss of a perfect absorber with that gap, a film's efficiency would be 8.5%. That is as uncertain as the absorption near the edge.", "The shift exceeds the gap that it corrects, so the strength of the absorption near the edge is uncertain. If p, d or f levels of Te form a band edge, spin–orbit coupling mixes them, which can brighten a weak or forbidden transition, though not one that parity forbids.", "Spin–orbit coupling, which is left out, narrows the least direct gap by 0.35 eV, and may move the onsets by as much. A solar cell's efficiency could be far from this one.", "Spin–orbit coupling may invert these bands, which would make this spectrum's edge false.", "The onsets share the error of HSE06's gap. In our tests on 27 semiconductors to which it gave under 1 eV, HSE06 missed the measured gap by 0.2 eV on average.", "The remaining notes are on the crystal's structure and ground state.", "In r²SCAN+rVV10, a gap as narrow as this crystal's is often half the real one, or less."]}, "run_times": {"this_property": ["HSE06 single point with band energies, 2 runs (20 atoms, 32 k-points): 54 s (bands at 1 k-point) and 58 s (bands at 4 k-points) on 32 vCPUs (AMD EPYC).", "r²SCAN+rVV10 single point with independent-particle optics, 2 runs (20 atoms, 75 k-points): 29 s (1 k-point for the optics, 66 empty bands) and 10 min (144 empty bands) on 16 vCPUs (AMD EPYC).", "Together these used 3.8 vCPU-hours."]}}